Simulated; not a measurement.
{"property": "core-level binding energies and their shifts (XPS)", "surface": "aminated monoclinic HfO₂(001), with 3.8 bridging NH₂ and 3.8 bridging OH per nm²", "species": "MeOH (methanol), adsorbed whole. Its O is bonded to 1 Hf of the surface. It donates 1 hydrogen bond and accepts 1 hydrogen bond.", "structure_from": "r²SCAN+rVV10 in our DFT code relaxed it, after a search with a learned potential. It's the lowest structure found in which the adsorbate stays whole, and its reactions, which may lead lower, weren't searched for. In that functional it lies at -1.04 eV from the clean slab and the free adsorbate.", "series": ["Core levels after adsorption of water and the alcohols, ROH, on aminated monoclinic HfO₂(001), with 3.8 bridging NH₂ and 3.8 bridging OH per nm², changing the group R", "Core levels after adsorption of MeOH on monoclinic HfO₂(001), changing how the surface is ended"], "slab": "The slab was cut from the bulk crystal, with 4 trilayers, of which the lowest is held. NH₃ was split on it, at places that were sought with the learned potential PET-MAD and ranked in r²SCAN+rVV10. Its back has the same ending, which is held too. Here its cell has 28 H, 8 N, 65 O, 32 Hf and C in all, on 1.06 nm², which makes 0.95 of the added species per nm². The clean face is metastable, as a rearranged form of a slab of 128 atoms lies about 0.5 eV lower in r²SCAN+rVV10.", "definition": "A binding energy is the energy that takes one electron out of that atom's core shell, with the other electrons relaxed and the nuclei held, as in the main line of an X-ray photoelectron spectrum (XPS). It counts from the clean face's vacuum level, with the substrate's own lines held where they are on the clean face, as spectra are aligned in practice. A measured spectrum counts from the sample's Fermi level, and so lies several eV lower, so it's the distances between the lines here, the substrate's included, that compare with one. A shift is this line less the other, so that a positive one is a higher binding energy. Its initial-state part is the change in the depth of the shell's Kohn–Sham level without a hole, and its final-state part is the rest, which is negative where the hole is better screened. Satellites, multiplets and vibrations are left out.", "method": "Plane-wave PAW DFT in VASP 6.6.1, in r²SCAN, HSE06 and PBEsol, all on that one structure, with a cutoff of 450 eV, real-space projectors, Gaussian smearing of 0.05 eV, the Γ point, and the Coulomb kernel cut off across the vacuum. The PAW files are H, N_GW, O, Hf_sv_GW and C. Each energy is the difference of two self-consistent total energies, with and without the hole (ΔSCF). The hole is spherical and has no spin, and the rest of the core is frozen. The runs have no spin. The electron leaves the slab. Our own classical correction turns the thin slab, with a hole in every cell, into a thick solid with one hole. It treats the hole as a charge in a layered dielectric (after Komsa and Pasquarello, Phys. Rev. Lett. 110, 095505, 2013), whose permittivity is the slab's own answer to a field in r²SCAN. With a hole the bands' fillings are held, with few or no empty bands, so VASP's warnings of too few bands and of their order are expected. The energy is minimised until a step gains under 3 meV, or for at most 16 steps (twice, if those still gain over 30), in PBEsol from the ground state's orbitals, and then in each other functional from the last one's. That aims at the state which grows out of the ground state, though where the hole pulls an empty level down, electrons can drift into it. Charges are Bader's, from critic2, and count the hole's own. They're only a rough guide to a shift, since a hole makes its atom's basin swell, and the border between two atoms of one element moves easily. So a species' gain of Bader electrons overstates what the hole draws from the slab, most of all where its atom is bonded to the surface. A bond here is a distance within about 0.4 Å of the sum of two covalent radii.", "scale": "The calculation gives only differences, so each functional is made to match one measured line of each element, which no shift depends on: O 1s at 539.9 eV in H2O gas (as given by Ozaki et al., 2016); C 1s at 290.84 eV in CH4 gas (as given by Wang and Chong, 2025); Hf 4f7/2 at 14.2 eV from the Fermi level in hafnium (as given by the X-Ray Data Booklet), with HSE06 made to match r²SCAN on HfCl4 gas instead. ", "known_errors": "Our lab check was on OH, water and small molecules on oxides, half of them on TiO₂. r²SCAN missed 14 measured shifts between two lines of one element in one sample by 0.30 eV on average, or 11% of their mean size (HSE06 by 0.31 eV and PBEsol by 0.29 eV), and by 1.1 at most, and had the right sign in 14 of the 14 of 0.2 eV or more. It missed 4 distances between lines of unlike elements by 0.34 eV on average, or 0.16% (HSE06 by 0.26 eV and PBEsol by 0.53 eV), and by 0.5 at most. That met our own marks. It had no case like this one, with such a species on this sort of substrate, so these values' errors may be larger. A transition metal's own line in a compound is less sure: r²SCAN missed 6 measured shifts of Ti, Cr, Fe and Co between gases by 0.45 eV on average, or 18% (HSE06 by 0.30 eV). The scale of Hf is set in a metallic crystal, and carries over to other materials less well. On such scales r²SCAN's binding energies of gases were off from measurements by -0.1 to +0.1 eV for Sn, -1.2 to -0.3 eV for Ti, -1.1 to -0.3 eV for Cr, +0.3 to +0.4 eV for Fe and +0.2 to +0.9 eV for Co (at most 0.3%), and no other element was tested. A distance between such a line and another element's has that error too, and shifts between like compounds should be surer. On the molecules by which we chose the PAW files, r²SCAN's shifts differed on average from those of all-electron PySCF, whose whole core relaxes, by 0.03 eV for O (2%; 8 molecules; 0.05 eV in the final-state part alone), 0.05 eV for C (1%; 10 molecules; 0.03 eV in the final-state part alone) and 0.04 eV for Hf (2%; 3 molecules; 0.25 eV in the final-state part alone). In tests on a few insulators and semiconductors, a line moved by 0.03 eV on average and 0.16 at most with the holes twice as far apart, at the same coverage (21 holes, in PBEsol); by 0.03 eV on average and 0.10 at most with a thicker slab (9 holes, in PBEsol); by 0.01 eV on average and 0.08 at most with a finer k-mesh (15 holes, in PBEsol); by 0.03 eV on average and 0.13 at most with a cutoff of 600 eV and exact projectors (9 holes, in r²SCAN). Between our thin slabs of one compound, the distance of the substrate's own lines from each other varies by up to about 0.4 eV (0.7 in SrTiO₃). No shift of a surface species from a free molecule was checked against measurements, and such a one also has the error of the face's vacuum level. The lines are for this coverage, and include the field of the species in the other cells. In three PBEsol tests outside metals, a quarter of the coverage moved a line by 0.14 to 0.37 eV, or 14 to 27% of the species' change to the vacuum level. A line also depends on its structure: bonds 0.02 Å shorter moved one molecule's Hf 4f by 0.22 eV.", "substrate": {"about": "Its own lines are of a hole on one atom near the clean slab's middle, which is only 5 Å under its outermost atoms, moved by their initial-state shifts to the mean of that element's atoms there.", "binding_energy_eV": {"Hf 4f7/2": {"r²SCAN": 20.8, "HSE06": 20.77, "PBEsol": 20.41}, "O 1s": {"r²SCAN": 534.71, "HSE06": 534.7, "PBEsol": 534.81}}, "standard_deviation_of_those_atoms'_levels_in_r²SCAN_eV": {"Hf": 0.02, "O": 0.16}, "electronic_permittivity_in_the_slab's_middle_in_r²SCAN": 4.3, "change_of_the_vacuum_level_from_the_clean_face's_in_r²SCAN_eV": -0.51}, "lines": [{"line": "O 1s", "atom": "O1", "which_is": "O in MeOH, bonded to H and C, and to Hf of the surface", "atoms_like_it_with_itself": 1, "bond_lengths_ang": {"H": [0.99], "C": [1.43], "surface Hf": [2.39]}, "hydrogen_bonds": ["accepted from N, 2.28 Å from the H", "donated to O, 1.82 Å from the H"], "height_over_the_clean_face's_outermost_heavy_atom_ang": 0.7, "binding_energy_eV": {"r²SCAN": 538.15, "HSE06": 538.16, "PBEsol": 538.14}, "shifts": [{"from": "the substrate's own line", "eV": {"r²SCAN": 3.44, "HSE06": 3.47, "PBEsol": 3.32}, "initial-state_part_in_r²SCAN_eV": 1.93, "final-state_part_in_r²SCAN_eV": 1.51}, {"from": "free MeOH's O bonded to H and C", "eV": {"r²SCAN": -0.95, "HSE06": -0.94, "PBEsol": -1.04}, "initial-state_part_in_r²SCAN_eV": 1.14, "final-state_part_in_r²SCAN_eV": -2.09}], "in_r²SCAN": {"bader_charge_without_and_with_the_hole_e": [-1.26, -0.81], "species'_gain_of_bader_electrons_with_the_hole": 0.18, "correction_for_the_hole's_images_already_included_eV": 3.34}}, {"line": "C 1s", "atom": "C2", "which_is": "C in MeOH, bonded to 3 H and O", "atoms_like_it_with_itself": 1, "bond_lengths_ang": {"H": [1.09, 1.09, 1.09], "O": [1.43]}, "height_over_the_clean_face's_outermost_heavy_atom_ang": 2.0, "binding_energy_eV": {"r²SCAN": 291.81, "HSE06": 291.87, "PBEsol": 291.68}, "shifts": [{"from": "free MeOH's C bonded to 3 H and O", "eV": {"r²SCAN": -0.69, "HSE06": -0.65, "PBEsol": -0.8}, "initial-state_part_in_r²SCAN_eV": 0.72, "final-state_part_in_r²SCAN_eV": -1.41}], "in_r²SCAN": {"bader_charge_without_and_with_the_hole_e": [0.51, -0.6], "species'_gain_of_bader_electrons_with_the_hole": 0.13, "correction_for_the_hole's_images_already_included_eV": 3.56}}, {"line": "Hf 4f7/2", "atom": "Hf3", "which_is": "surface Hf bonded to 5 O and N, and to O of the species", "atoms_like_it_with_itself": 1, "bond_lengths_ang": {"O": [1.99, 2.07, 2.11, 2.17, 2.23], "N": [2.21], "species O": [2.39]}, "height_over_the_clean_face's_outermost_heavy_atom_ang": -1.2, "binding_energy_eV": {"r²SCAN": 20.66, "HSE06": 20.63, "PBEsol": 20.28}, "shifts": [{"from": "the substrate's own line", "eV": {"r²SCAN": -0.14, "HSE06": -0.14, "PBEsol": -0.13}, "initial-state_part_in_r²SCAN_eV": -0.31, "final-state_part_in_r²SCAN_eV": 0.17}], "in_r²SCAN": {"bader_charge_without_and_with_the_hole_e": [2.61, 2.75], "correction_for_the_hole's_images_already_included_eV": 3.0}}], "agreement_of_the_functionals": {"shifts_whose_sign_they_agree_on": 4, "shifts_whose_sign_they_disagree_on": 0, "their_mean_span": "0.10 eV, or 8% of the shifts' mean size"}, "clean_face's_top_atoms'_binding_energies_in_r²SCAN_eV": ["Hf bonded to 5 O and N, 1.3 Å deep: 20.60", "O bonded to H and 2 Hf, 0.9 Å deep: 535.74", "Hf bonded to 6 O and N, 1.6 Å deep: 20.81", "O bonded to 2 Hf, 0.4 Å deep: 534.07", "O bonded to 3 Hf, 1.8 Å deep: 534.58", "O bonded to 4 Hf, 2.9 Å deep: 535.05"], "structure": {"about": "In Å, with z along the outward normal. The atoms with lines are numbered, and the rest of the species and the slab's nearest atoms follow.", "cell_ang": [[10.179, 0.0, 0.0], [0.0, 10.368, 0.0], [0.0, 0.0, 25.0]], "atoms": ["O1 0.00 0.00 0.00", "C2 -0.32 -0.40 1.33", "Hf3 -1.04 -0.90 -1.95", "H -1.40 -0.30 1.43", "H -0.05 -1.45 1.50", "H 0.18 0.24 2.05", "H 0.98 0.01 -0.14", "O 2.51 0.03 -1.12", "H 1.44 -1.28 -1.40", "O -2.60 0.04 -1.13", "O 0.17 0.65 -2.58", "O -1.59 -2.40 -3.33", "O 0.82 -1.99 -1.69", "N -1.84 -2.53 -0.68", "O -2.09 0.12 -3.63", "H -1.13 1.93 -0.43", "H -2.39 -2.26 0.13", "H -3.68 -1.17 -1.32", "H -1.19 -3.24 -0.36", "Hf 1.96 1.60 -2.33", "H 2.71 -2.29 0.10", "N -1.81 2.62 -0.73", "Hf -3.14 1.58 -2.29", "Hf -3.11 -3.59 -2.28", "Hf -0.52 1.22 -4.56", "H 2.77 2.92 0.08", "O -4.31 -1.91 -1.59", "N 3.26 -2.55 -0.72", "Hf -2.72 -1.40 -4.98", "N 3.28 2.62 -0.74", "O 0.82 3.27 -1.59"]}, "run_times": ["the ground state of a slab in VASP, in PBEsol and then r²SCAN and then HSE06, with its answer to a field (134 atoms): 2,138 s on 16 vCPUs (Intel Xeon).", "a core hole of a slab in VASP, in PBEsol and then r²SCAN and then HSE06, 3 runs (134 atoms): 1,455 to 1,587 s each on 16 vCPUs (AMD EPYC)."]}